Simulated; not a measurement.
{"formula": "TiFeCo2", "space_group": "P4/mmm", "property": "optical response and colour of a metal", "method": {"name": "r²SCAN", "program": "dft", "known_error": "In our tests on 21 metals, its reflectance near 633 nm missed the measured one by 4 percentage points in the median, but by 19 to 28 in copper, TiN and AuAl₂, and in an earlier test by 38 in VN."}, "notes": ["The spectrum is that of independent particles, without local fields or spin–orbit coupling. The free electrons' damping isn't calculated, but taken as 0.1 eV. The transitions between bands are smeared by 0.1 eV, and their lifetimes, which would smooth peaks and dips, are left out.", "A reflectance is a flat surface's at normal incidence, and the colour is that of its mirror reflection in daylight. They and ε are means over polarisations. The film is free-standing and has that mean ε, and the sunlight is AM1.5G. The sphere is far smaller than the wavelength, and a value for a range is a mean over photon energy.", "These are the figures of the magnetic order that is given, and can change much with that order. The plasma energy and colour can be far off if the moments are false.", "The lowest plasmon is taken as the first energy at which ε₁ rises through zero with an ε₂ under 2, or under 5 if that zero is sharp. The strongest peak of energy loss can lie far higher. Over 8 eV ε₁ often grazes zero, so the plasmon can be many eV wide, and another zero could have counted. Its energy hasn't been tested against measurement.", "The remaining notes are on the crystal's structure and ground state.", "r²SCAN puts the magnetic metals Cr, Fe and Co too low in energy beside many of their compounds, so one that has been made can seem unstable, most of all where that element is among its competing phases.", "r²SCAN can give a metal moments that are too large, or that the real one lacks, and can choose the wrong order."], "structure": {"cell": {"a": 2.925, "c": 5.797}, "sites": [["Ti", "1a", 0, 0, 0], ["Fe", "1b", 0, 0, 0.5], ["Co", "2h", 0.5, 0.5, 0.2627]], "relaxed_in": "r²SCAN", "starting_structure": "a calculated one from the Alexandria database"}, "values": {"unscreened_plasma_energy_of_free_electrons_eV": 4.16, "least_unscreened_plasma_energy_over_polarisations_eV": 3.88, "polarisation_of_plasmon_and_onset": "along c", "lowest_plasmon_eV": 15.97, "interband_onset_eV": null, "reflectance_percent": {"450 nm": 56, "550 nm": 55, "633 nm": 56, "650 nm": 57}, "permittivity_at_633_nm": {"ε1": 9.5, "ε2": 29}, "interband_ε2": {"0.5 eV": 31, "0.75 eV": 34, "1 eV": 20, "1.25 eV": 18, "1.5 eV": 20, "2 eV": 28, "3 eV": 24, "5 eV": 6.8}, "colour_CIELAB": {"L*": 79, "a*": 1, "b*": -1, "C*": 1}, "sunlight_absorbed_by_an_opaque_piece_percent": 45, "daylight_through_a_10_nm_film_percent": 15, "width_of_hyperbolic_range_eV": 0.0, "absorption_of_a_small_sphere_in_water_um2_per_um3": {"400 to 700 nm": 9.0, "700 to 1350 nm": 4.1}, "mean_interband_ε2_from_800_to_2500_nm": 25}, "ground_state": {"method": "r²SCAN", "program": "dft", "energy_above_hull_meV_per_atom": 13, "magnetic_order": "ferromagnetic"}, "notes_on_the_results": {"notes": ["The free electrons' plasma energy is 4.16 eV (3.9 across c and 4.7 along c). The plasmon is given for light polarised along c, where the crystal conducts best. That polarisation's ε₁ first rises through zero at 1.08 eV, but with an ε₂ of 23 that is too damped to count as a plasmon. The lowest zero that is sharp, or has little loss, is the plasmon at 15.97 eV.", "Up to 8 eV, the mean ε₂ of the transitions between bands has local peaks of 35 at 0.7 eV and 31 at 1.8 eV. For light polarised along c, the ε₂ of the transitions between bands is already over 1 at 0.3 eV, the lowest energy that is looked at, so no onset is given. A clear window, in which it stays under 1 just above the plasmon, is looked for only where the plasmon lies under 5 eV.", "The absorption of a small sphere of it in water has no strong, clear peak between 0.5 and 5 eV, but rises to 66 μm² per μm³ by 5 eV. The sphere's plasmon needs ε₁ near −3.5 and a small ε₂.", "From 2.65 eV to 3.42 eV, ε₁ is negative for one polarisation and positive for another, and that is the widest of several such stretches. But to count as hyperbolic it has to be larger in size than ε₂ in both, and no such range is 0.05 eV wide. Within that stretch it comes nearest at 2.80 eV, where ε is −1.3 + 25i across c and 7.9 + 24i along c.", "The remaining notes are on the crystal's structure and ground state.", "Another structure of this formula, one built by analogy with a form of TiMnCo₂, in space group Fm-3m, lies 6 meV per atom below the crystal."]}, "run_times": {"this_property": ["r²SCAN single point with independent-particle optics (4 atoms, 4,096 k-points, 72 bands, k·p interpolation between the k-points, spin-polarised): 3.2 min on 4 vCPUs (AMD EPYC)."]}}